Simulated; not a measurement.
{"formula": "C16H16N6O12", "space_group": "P-1", "property": "refractive index and optical absorption", "method": {"name": "r²SCAN+rVV10 by independent particles, moved to HSE06's gap, without excitons, local fields, phonons or spin–orbit coupling", "program": "dft", "known_error": "In our tests on three crystals of molecules or rare-gas atoms the refractive index was 6 to 9% too high, partly because their relaxed cells are denser than the measured ones."}, "notes": ["Local fields, which are strong in a molecule or a molecular ion, would lower the index most along its bonds, and can halve the birefringence, though they hardly changed a carbonate's.", "The onsets rest on HSE06's gap, which is too narrow in such crystals, and leave out excitons, which lower a real edge and so take back much of that error, or reverse it. In our two tests, that gap lay 0.3 and 0.4 eV above the measured edge of absorption.", "Coordinates of k are in the reciprocal axes of the conventional cell.", "The remaining notes are on the crystal's structure and ground state.", "In a crystal of molecules, the gap in r²SCAN+rVV10 was typically 35 to 45% narrower than by G₀W₀ in our tests."], "structure": {"cell": {"a": 6.453, "b": 7.677, "c": 10.39, "alpha": 94.96, "beta": 107.49, "gamma": 97.6}, "sites": [["C", "2i", 0.0053, 0.4342, 0.0508], ["C", "2i", 0.1305, 0.9739, 0.2823], ["C", "2i", 0.2052, 0.8505, 0.5052], ["C", "2i", 0.217, 0.9974, 0.4364], ["C", "2i", 0.2814, 0.8756, 0.6464], ["C", "2i", 0.3061, 0.1655, 0.5087], ["C", "2i", 0.3722, 0.0402, 0.7219], ["C", "2i", 0.3833, 0.1826, 0.6499], ["H", "2i", 0.0694, 0.5004, 0.1552], ["H", "2i", 0.0788, 0.2392, 0.9312], ["H", "2i", 0.1572, 0.6414, 0.9645], ["H", "2i", 0.1489, 0.2145, 0.1004], ["H", "2i", 0.1377, 0.7195, 0.4489], ["H", "2i", 0.3065, 0.368, 0.0493], ["H", "2i", 0.3133, 0.2801, 0.4552], ["H", "2i", 0.433, 0.0566, 0.8317], ["O", "2i", 0.0949, 0.8174, 0.2243], ["O", "2i", 0.1, 0.1115, 0.2277], ["O", "2i", 0.1434, 0.5874, 0.6594], ["O", "2i", 0.3797, 0.7427, 0.8409], ["O", "2i", 0.4467, 0.5289, 0.3311], ["O", "2i", 0.4973, 0.6243, 0.1507], ["N", "2i", 0.1487, 0.3053, 0.0314], ["N", "2i", 0.2662, 0.7236, 0.7207], ["N", "2i", 0.4865, 0.356, 0.7278]], "relaxed_in": "r²SCAN+rVV10", "starting_structure": "a measured one from the Crystallography Open Database"}, "values": {"refractive_index_at_long_wavelengths": 1.75, "electronic_permittivity": 3.06, "refractive_index_at_589_nm": 1.8, "refractive_index_at_589_nm_by_polarisation": {"at 12° from a": 1.51, "at 37° from c": 1.92, "at 49° from b": 1.93}, "birefringence_at_long_wavelengths": 0.377, "birefringence_at_589_nm": 0.423, "abbe_number": 20, "onset_of_direct_absorption_at_1_per_μm_eV": 3.82, "onset_above_band_gap_eV": 0.41, "onset_of_direct_absorption_at_10_per_μm_eV": 4.44, "direct_absorption_at_589_nm_per_μm": 0, "efficiency_of_an_ideal_solar_cell_0.5_μm_thick_by_direct_absorption_percent": 0.8}, "ground_state": {"method": "r²SCAN+rVV10", "program": "dft", "energy_above_hull_meV_per_atom": 425, "magnetic_order": "none"}, "notes_on_the_results": {"notes": ["Every transition is moved up by 1.25 eV, which makes the least direct gap 3.44 eV, as in HSE06. The band gap in HSE06 is 3.42 eV, and without phonons nothing is absorbed between the two.", "The transition across r²SCAN+rVV10's least direct gap, at the zone-boundary point k = (0, 0, 0.5), is weak: its Kane energy 2|p|²/m is 0.02 eV, as a mean over polarisations. That is summed over the 2 transitions within about 0.03 eV of the lowest. The first transition at that point whose mean Kane energy is 1 eV or more lies 2.37 eV higher.", "Direct absorption that is under 1 per μm, but can still matter in a thick piece, begins at the least direct gap of 3.44 eV.", "Some polarisation reaches 1 per μm at 3.46 eV, and each has done so by 3.87 eV. But they don't all reach it at once until 4.13 eV.", "Up to 10 eV, the mean ε₂, smoothed by 0.1 eV, has peaks of 4.0 at 4.9 eV, 3.9 at 5.9 eV, 1.2 at 7.5 eV and 1.7 at 8.9 eV.", "The remaining notes are on the crystal's structure and ground state.", "Its volume ends 6% smaller than in the measured structure from which it began. The calculation leaves out thermal and zero-point expansion."]}, "run_times": {"this_property": ["HSE06 single point with band energies (50 atoms, 24 k-points, bands at 5 k-points): 54 s on 32 vCPUs (Intel Xeon).", "r²SCAN+rVV10 single point with independent-particle optics (50 atoms, 36 k-points, 210 bands, k·p interpolation between the k-points): 32 s on 16 vCPUs (AMD EPYC).", "r²SCAN+rVV10 single point with independent-particle optics (50 atoms, 36 k-points, 1 k-point for the optics, 65 empty bands): 43 s on 16 vCPUs (Intel Xeon).", "Together these used 49 vCPU-minutes."]}}